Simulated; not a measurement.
{"formula": "La3Ni2In4", "space_group": "C2/m", "property": "relaxed structure and formation energy", "method": {"name": "r²SCAN", "program": "dft", "known_error": "On alloys and other crystals with few anions or none in our tests, it missed measured formation enthalpies by 0.05 eV per atom and volumes by 1.5% on average. Its competing phases and elements may have used any of our builds. Put on one zero, their energies agreed within 0.13 meV per atom in nine of ten, but about one magnetic run in fifty ended in another state."}, "notes": ["A learned potential took the relaxation's first steps, and DFT finished it. No distortion of lower symmetry was looked for, except any that an order of spins or orbitals brings, so the crystal may be unstable against one.", "The hull is built from a list of measured and predicted phases of these elements, in the same method. Most of those were relaxed by a learned potential and then loosely by DFT, which in a few left the potential's cell as it was.", "In our tests the cohesive energies of 22 transition metals missed by 0.4 eV per atom on average, and a compound carries its elements' errors in proportion.", "The states at the Fermi level are averaged over about 0.1 eV.", "A label such as La1 counts that element's sites, in the structure's order.", "The formation energy is relative to double hcp La, ferromagnetic fcc Ni and tetragonal In.", "Our list of phases has no other structure of this formula, so none was compared."], "values": {"formation_energy_eV_per_atom": -0.523, "energy_above_hull_meV_per_atom": 62, "cohesive_energy_eV_per_atom": 3.93, "band_gap_eV": 0.0, "states_at_fermi_level_per_eV_per_atom": 0.43, "unenhanced_sommerfeld_coefficient_mJ_per_K2_per_mol_of_atoms": 1.0, "density_g_per_cm3": 7.28, "volume_Å3_per_atom": 25.19, "magnetic_order": "none", "dimensions_of_bonding": 3, "is_polar": false, "nearest_neighbours_Å": {"Ni–In": 2.69, "La–Ni": 3.03, "La–In": 3.15}, "neighbours": {"La1": "8 In (2 at 3.15, 2 at 3.43 and 4 at 3.47 Å), 4 Ni at 3.28 Å and 2 La at 3.94 Å", "La2": "4 Ni (1 at 3.03, 2 at 3.21 and 1 at 3.81 Å), 7 In (2 at 3.30, 3 at 3.36 and 2 at 3.43 Å) and 4 La (1 at 3.94, 2 at 3.98 and 1 at 4.04 Å)", "Ni": "3 In (1 at 2.69 and 2 at 2.71 Å) and 6 La (5 at 3.03 to 3.28 and 1 at 3.81 Å)", "In1": "2 Ni at 2.71 Å, 2 In at 2.96 and 3.18 Å and 6 La (1 at 3.15, 3 at 3.36 and 2 at 3.43 Å)", "In2": "1 Ni at 2.69 Å, 3 In (2 at 2.93 and 1 at 3.18 Å) and 5 La (2 at 3.30, 1 at 3.43 and 2 at 3.47 Å)"}, "lowest_mixture_of_other_formulas": [{"formula": "LaNiIn", "space_group": "C2/m", "share_of_atoms": 0.667, "formation_energy_eV_per_atom": -0.543, "structure_is_from": "OQMD"}, {"formula": "LaIn2", "space_group": "Imma", "share_of_atoms": 0.333, "formation_energy_eV_per_atom": -0.67, "structure_is_from": "the Materials Project"}], "energy_above_that_mixture_meV_per_atom": 62}, "structure": {"cell": {"a": 11.604, "b": 4.591, "c": 9.215, "beta": 112.53}, "sites": [["La", "2a", 0, 0, 0], ["La", "4i", 0.3147, 0, 0.3719], ["Ni", "4i", 0.3947, 0, 0.7263], ["In", "4i", 0.0186, 0, 0.3501], ["In", "4i", 0.2584, 0, 0.9061]], "relaxed_in": "r²SCAN", "before_relaxation": {"source": "a calculated one from the Alexandria database", "space_group": "C2/m", "cell": {"a": 11.677, "b": 4.61, "c": 9.273, "beta": 113.21}, "sites": [["La", "2a", 0, 0, 0], ["La", "4i", 0.3142, 0, 0.3716], ["Ni", "4i", 0.3947, 0, 0.727], ["In", "4i", 0.0187, 0, 0.3504], ["In", "4i", 0.26, 0, 0.9077]]}}, "notes_on_the_results": {"notes": ["No lower state came from starting with parallel or opposed spins."]}, "run_times": {"relaxation_and_ground_state": ["The learned potential PET-OMat, first guess at the structure, which DFT may not use (9 atoms): 10 s on 4 vCPUs (AMD EPYC).", "r²SCAN single point, 2 runs (9 atoms): 16 s (50 k-points, spin-polarised) and 16 s (144 k-points, light settings) on 4 vCPUs (AMD EPYC).", "r²SCAN single point, 9 runs: from 10 s (9 atoms, 144 k-points, spin-polarised, light settings) to 23 s (18 atoms, 72 k-points, spin-polarised, light settings) on 16 vCPUs (AMD EPYC), summing to 2.3 min.", "r²SCAN relaxation (9 atoms, 192 k-points, 6 steps): 16 s on 16 vCPUs (AMD EPYC).", "r²SCAN single point with band energies (9 atoms, 240 k-points, bands at 282 k-points): 18 s on 16 vCPUs (AMD EPYC).", "Together these used 48 vCPU-minutes."]}}